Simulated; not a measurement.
{"formula": "Cu2SiS3", "space_group": "Cc", "property": "dielectric response", "method": {"name": "r²SCAN perturbation theory, at 0 K", "program": "dft", "known_error": "In our tests against measurements, in r²SCAN, electronic permittivities over 5, in transition metals' compounds, were typically 16% too high (12 crystals), and static ones under 20 in those compounds were 13% off (10, mostly measured at room temperature)."}, "notes": ["Our six compounds of Cu had electronic permittivities 15 to 38% too high.", "The indices and the reflectance, at normal incidence, hold well below the gap and above the vibrations, and the polarisability is by Clausius and Mossotti's relation. A single permittivity is a mean over directions, and the single index and the reflectance follow from the mean electronic permittivity. The principal indices are listed lowest first, and the birefringence is their spread.", "Tensors have x along a and y in the plane of a and b, and a Born tensor is that of the atom at its site's listed position, with a row for each direction of the field. An element's sites are numbered in the structure's order.", "The listed frequencies are harmonic, at Γ and transverse, with each degenerate set given once. Stability away from Γ wasn't calculated.", "The static permittivity is for a cell that keeps its shape, so it leaves out any part from a piezoelectric strain.", "The remaining notes are on the crystal's structure and ground state.", "A crystal with this formula and space group has been made, but this one began from another, predicted structure, and needn't have the same arrangement of atoms.", "r²SCAN puts Cu's and Ag's filled d levels too high, so such a compound's gap is typically 0.6 to 1.1 eV too narrow, and can close."], "caution": "Some of these results are doubtful; see the notes after them.", "values": {"static_permittivity": 9.72, "electronic_permittivity": 7.89, "ionic_permittivity": 1.83, "refractive_index": 2.81, "principal_refractive_indices": [2.771, 2.805, 2.852], "birefringence": 0.081, "reflectance_below_the_gap": 0.226, "electronic_polarisability_Å3_per_formula_unit": 17.4, "static_permittivity_tensor": [[9.21, 0, 0.47], [0, 9.46, 0], [0.47, 0, 10.5]], "electronic_permittivity_tensor": [[7.7, 0, 0.1], [0, 7.87, 0], [0.1, 0, 8.11]], "born_charges_e": [{"site": "Cu1", "mean": 0.63, "tensor": [[0.48, -0.1, -0.04], [0.16, 0.74, -0.01], [0.03, 0.03, 0.68]]}, {"site": "Cu2", "mean": 0.66, "tensor": [[0.74, -0.07, -0.03], [0.13, 0.54, -0.07], [-0.02, 0.23, 0.68]]}, {"site": "Si", "mean": 3.13, "tensor": [[3.21, 0.12, 0.18], [0.01, 3.05, 0.33], [0.21, -0.05, 3.13]]}, {"site": "S1", "mean": -1.4, "tensor": [[-2.12, 0.01, 0.38], [0.04, -0.99, -0.01], [0.37, 0.03, -1.1]]}, {"site": "S2", "mean": -1.63, "tensor": [[-0.96, 0.56, -0.29], [0.48, -1.56, 0.76], [-0.37, 0.78, -2.38]]}, {"site": "S3", "mean": -1.38, "tensor": [[-1.35, 0.52, -0.21], [0.47, -1.78, 0.38], [-0.23, 0.21, -1.02]]}], "infrared_active_frequencies_cm-1": [70, 72, 73, 83, 91, 96, 112, 116, 123, 151, 165, 174, 191, 208, 241, 260, 261, 275, 277, 286, 291, 302, 308, 312, 332, 351, 358, 382, 427, 475, 501, 552, 553], "permittivity_that_each_adds": [0.01, 0.01, 0.01, 0.01, 0.0, 0.01, 0.03, 0.0, 0.0, 0.01, 0.07, 0.03, 0.0, 0.01, 0.0, 0.01, 0.03, 0.07, 0.12, 0.05, 0.04, 0.01, 0.05, 0.04, 0.01, 0.04, 0.05, 0.48, 0.03, 0.22, 0.08, 0.26, 0.06], "other_optical_frequencies_cm-1": [], "highest_polar_longitudinal_frequency_cm-1": 581}, "structure": {"cell": {"a": 6.308, "b": 11.103, "c": 6.289, "beta": 71.7}, "sites": [["Cu", "4a", -0.0003, 0.0874, -0.0027], ["Cu", "4a", 0, 0.2549, 0.5], ["Si", "4a", 0.0215, 0.4152, 0.9771], ["S", "4a", 0.3716, 0.4158, 0.8803], ["S", "4a", 0.3868, 0.0757, 0.8526], ["S", "4a", 0.3821, 0.2387, 0.3797]], "relaxed_in": "r²SCAN", "starting_structure": "a calculated one from the Open Quantum Materials Database"}, "ground_state": {"method": "r²SCAN", "program": "dft", "energy_above_hull_meV_per_atom": 6, "magnetic_order": "none"}, "notes_on_the_results": {"notes": ["The k-mesh may be coarse for the vibrations. It wasn't refined further, since a small error in their forces would change the static permittivity by under 4%.", "Of the 1.83 that the ions add to the mean permittivity, 0.48 comes from the vibration at 382 cm⁻¹ (kinetic energy 59% S and 41% Si), 0.26 from that at 552 cm⁻¹ (63% Si and 37% S) and 0.22 from that at 475 cm⁻¹ (50% S and 50% Si). The lowest vibration that adds 0.1 or more is at 277 cm⁻¹ (84% S), and adds 0.12. The polar vibrations' mean frequency, weighted by what each adds and taken over inverse squares, is 336 cm⁻¹. That leaves out those under 165 cm⁻¹, which together add only 0.08.", "The lowest optical vibration's kinetic energy is 81% Cu and 17% S, and the highest one's 62% Si and 38% S.", "The remaining notes are on the crystal's structure and ground state.", "The crystal's relaxation moved far from the starting structure."]}, "run_times": {"this_property": ["r²SCAN DFPT Γ-point phonons, permittivity and Born charges with their ground state (12 atoms, 80 k-points, further k-points of its own for the field's response): 1.8 min on 16 vCPUs (Intel Xeon)."]}}